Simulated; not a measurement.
{"formula": "BiFeO3", "space_group": "R-3c", "property": "magnetic ordering temperature, exchange couplings and magnons", "method": {"name": "r²SCAN linear response, with a classical Monte Carlo", "program": "The DFT code and UppASD 6.0.2"}, "notes": ["The spins are turned slightly, with all the electrons free to relax, and the energy is mapped on E = −Σ J e·e over pairs of unit vectors, so a positive J favours parallel spins.", "The magnons are from linear spin-wave theory without anisotropy.", "The response leaves out the U with which the crystal was relaxed.", "The Curie–Weiss temperature is much rougher than an ordering temperature, and can have the wrong sign where couplings compete.", "A coupling's neighbours are the number of such pairs that an atom of its first site has, on average.", "With the same couplings, quantum spins S would have mean-field and Curie–Weiss temperatures (S + 1)/S times as large as these classical ones.", "The values leave out spin–orbit coupling.", "The remaining notes are on the crystal's structure and ground state.", "In our tests on oxides, the gap in r²SCAN with a U missed measured ones by 0.5 eV on average, and was about as often too wide as too narrow.", "With spin–orbit coupling a gap in r²SCAN+U is usually too narrow, so it needn't be nearer the real one than the gap without.", "r²SCAN+U can choose the wrong magnetic order, or give one to a crystal that really has none."], "structure": {"cell": {"a": 5.582, "c": 13.308}, "sites": [["Bi", "6a", 0, 0, 0.25], ["Fe", "6b", 0, 0, 0], ["O", "18e", 0.4163, 0, 0.25]], "relaxed_in": "r²SCAN+U (U = 2.5 eV on Fe)", "starting_structure": "a calculated one from the Open Quantum Materials Database"}, "values": {"neel_temperature_K": 582, "mean_field_temperature_K": 785, "curie_weiss_temperature_K": -755, "model_keeps_the_order": true, "magnon_bandwidth_meV": 89, "fastest_magnon_speed_km_per_s": 31, "mean_spins_with_what_they_induce_μB": {"Fe": 4.75}, "chief_couplings": [{"pair": "Fe–Fe", "distance_Å": 3.91, "neighbours": 6, "spins": "opposed", "J_meV": -32.7}, {"pair": "Fe–Fe", "distance_Å": 5.48, "neighbours": 6, "spins": "parallel", "J_meV": -0.37}, {"pair": "Fe–Fe", "distance_Å": 7.82, "neighbours": 6, "spins": "parallel", "J_meV": 1.2}]}, "measured": ["Measured on BiFeO3 (rhombohedral perovskite, R3c): Néel temperature 367 °C (approximate).", "Measured on BiFeO3 (R3c): Néel temperature 370 °C (G-type).", "Measured on BiFeO3 (R3c): Néel temperature 643 K (bulk form).", "Measured on FeBiO3 (R3c): highest magnon energy 72.5 meV (at 5 K, by inelastic neutron scattering, on co-aligned single crystals)."], "ground_state": {"method": "r²SCAN+U", "program": "dft", "energy_above_hull_meV_per_atom": 65, "magnetic_order": "antiferromagnetic"}, "notes_on_the_results": {"notes": ["In this calculation it is an insulator.", "All of one atom's couplings add up to: Fe +203 meV. In such a sum each counts as positive where it favours this order. The model fades them out between 7 and 14 Å, and each sum is of the faded ones, though the chief couplings are given whole. In the model, parallel spins lie 199 meV per spin above this order, with the structure held.", "In the model this order is stable against every small turn, so no spiral, canting or other order lies lower.", "The response is on a k-mesh of 243 points, with a smearing of 0.05 eV.", "For Cr, Mn, Fe and Ni, r²SCAN's couplings are usually too strong (judging by Alaei et al., arXiv:2504.15764). Classical spins order too low, which partly hides that in the temperature.", "The remaining notes are on the crystal's structure and ground state.", "Another structure of this formula, a measured one (COD 2102909) in space group R3c, lies 62 meV per atom below the crystal."]}, "run_times": {"this_property": ["r²SCAN single point (10 atoms, 5×5×5 k-mesh, spin-polarised, light settings): 7 s on 4 vCPUs (Intel Xeon).", "r²SCAN single point with exchange couplings (10 atoms, 243 k-points, spin-polarised): 4.5 min on 4 vCPUs (Intel Xeon).", "UppASD, classical Heisenberg Monte Carlo temperature scan with the model's ground state and spin waves (2 spins and 190 couplings per cell, supercells of some thousands of spins): 2.5 min on 2 vCPUs (AMD EPYC).", "Together these used 23 vCPU-minutes."]}}